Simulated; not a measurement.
{"formula": "Ti2NbRh5", "space_group": "Pbam", "property": "plasma frequency and Fermi velocity", "method": {"name": "r²SCAN", "program": "The DFT code and BoltzTraP2 26.3.1", "known_error": "In our tests on 28 metals, its plasma frequencies missed the measured ones by 13% in the median and were mostly too high, most of all in the magnets Fe and FeSn, at 1.7 and 2.6 times the measured."}, "notes": ["BoltzTraP2 interpolated the bands from 396 irreducible k-points. The sums over the Fermi surface are at 300 K, without spin–orbit coupling. The plasma frequency is Drude's, unscreened. All electrons are taken to have one mean free path λ, which isn't calculated. Correlations that make electrons heavier are left out."], "values": {"plasma_frequency_eV": 2.83, "rms_fermi_velocity_1e5_m_per_s": 3.48, "resistivity_times_mean_free_path_1e-16_ohm_m2": 22.9, "lowest_plasma_frequency_eV": 2.55, "highest_plasma_frequency_eV": 3.15, "resistivity_times_mean_free_path_along_best_axis_1e-16_ohm_m2": 18.8, "resistivity_times_mean_free_path_along_worst_axis_1e-16_ohm_m2": 28.1}, "structure": {"cell": {"a": 5.414, "b": 10.579, "c": 4.131}, "sites": [["Ti", "4g", 0.1625, 0.3534, 0], ["Nb", "2b", 0, 0, 0.5], ["Rh", "2d", 0, 0.5, 0.5], ["Rh", "4g", 0.1928, 0.1081, 0], ["Rh", "4h", 0.0963, 0.7623, 0.5]], "relaxed_in": "r²SCAN", "starting_structure": "a calculated one from the Alexandria database"}, "ground_state": {"method": "r²SCAN", "program": "dft", "energy_above_hull_meV_per_atom": 32, "magnetic_order": "none"}, "notes_on_the_results": {"notes": ["The plasma frequency is 3.15 eV along b, 2.74 along c and 2.55 along a, with a root mean square of 2.83. On their own k-mesh, these sums have 0.37 states per eV and atom at the Fermi level.", "The resistivity times λ is 18.8 × 10⁻¹⁶ Ω m² along b, 23.7 along c and 28.1 along a, with a harmonic mean of 22.9."]}, "run_times": {"this_property": ["r²SCAN single point with band energies, 5 runs (16 atoms, 192 k-points): from 11 s (bands at 165 k-points) to 31 s (bands at 64 k-points) on 16 vCPUs, summing to 1.8 min.", "BoltzTraP2, band interpolation and Boltzmann transport, 3 runs (16 atoms, 11 bands): from 3 s (64 irreducible k-points) to 4 s (396 irreducible k-points) on 4 vCPUs (AMD EPYC), summing to 10 s.", "Together these used 30 vCPU-minutes."]}}